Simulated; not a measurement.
{"title": "A matched pair for the selective deposition of HfO₂: HfCl₄, with SiMe₃(NMe₂) as the inhibitor, on Cu(111) and on SiO₂", "precursor": "HfCl₄ [hafnium tetrachloride]", "inhibitor": "SiMe₃(NMe₂) [(dimethylamino)trimethylsilane]", "co-reactant": "H₂O [water]", "series": ["Selective deposition: HfCl₄ [hafnium tetrachloride], after SiMe₃(NMe₂) [(dimethylamino)trimethylsilane], on two surfaces. The first is each member in turn, and the second is amorphous SiO₂ with 4.1 OH per nm²", "Selective deposition: each precursor, after SiMe₃(NMe₂) [(dimethylamino)trimethylsilane], on two surfaces. The first is bare Cu(111), and the second is amorphous SiO₂ with 4.1 OH per nm²", "Selective deposition: HfCl₄ [hafnium tetrachloride], after each inhibitor, on two surfaces. The first is bare Cu(111), and the second is amorphous SiO₂ with 4.1 OH per nm²", "Selective deposition: HfCl₄ [hafnium tetrachloride], after SiMe₃(NMe₂) [(dimethylamino)trimethylsilane], on two surfaces. The first is bare Cu(111), and the second is each member in turn"], "method": "Plane-wave PAW DFT, on periodic slabs. Learned potentials quenched any glass and proposed the poses and paths, and r²SCAN+rVV10 refined the lowest, so it gives the structures, bond lengths and charges. The other functionals' energies are single points on those structures, with hybrids only where the slab has a gap. A lower pose or path may exist, and only a few sorts of first reaction were searched. On a layer those were up to three sorts at what is left of the surface, and one attack on the inhibitor.", "known_errors": "Such calculations failed our test of whether they predict a measured selectivity. A kinetic rule, which we fixed beforehand, turned their energies into a call of growth on one surface, on the other, or with no selectivity. It was right for 22 of 50 published cases (44%), where always saying “no selectivity” is right for 25. Of the 25 selective cases it got 6 and had 3 backwards, and it called 9 of the other 25 selective. Where all the functionals agreed it was right for 19 of 38. On 24 further cases it got 11, as does that same guess. This tests the slabs, the energies and that rule together, and says nothing of any one energy's accuracy. The simpler comparisons of rates that are given here weren't tested themselves, and neither they nor the methods' agreement should be read as a forecast of whether or where a film grows. Each surface is one small, ideal patch, which is taken to stay as it is. A rate is that of the most reactive site that was found, however scarce, so a face with few such sites can seem as reactive as one with many. Steps, grain boundaries, dirt, later reactions, the precursor's decomposition in the gas and the growth of nuclei are left out, so a ratio of first steps' rates isn't a film's selectivity. This method's transition states missed our check against measurements: r²SCAN+rVV10 put 18 of 19, mostly of small molecules on silicon and metals, lower against the gas than experiments do, and was off by 0.38 eV on average (76% of their mean size, or 3.7 decades in a rate at 250 °C), and rev-vdW-DF2 by 0.30 eV (59%). A second check judged r²SCAN+rVV10's mean errors by pass marks that we fixed beforehand. Its measurements are mostly of small molecules, and its desorptions mostly of weakly bound ones, near 200 K. The 55 free-energy barriers to desorption from metals were 22% off, mostly too high, which passes, but is no better than guessing one value for all (rev-vdW-DF2 was 30% off, mostly too low, and misses). Without Au and Ag r²SCAN+rVV10's error is 32%, which would miss. The 31 on bare oxides and graphite were 18% off, which passes (rev-vdW-DF2 was 29% off, and misses). The 20 prefactors of desorption were 1.5 decades off, mostly too high, which only just passes, but is no better than guessing one value for all. The 16 free-energy barriers to a first reaction on metals were 26% off, mostly too low, which misses (rev-vdW-DF2 was 26% off, mostly too low, and misses). The 14 free-energy barriers to a layer's decomposition on metals were 51% off, mostly too high, which misses, and is no better than guessing one value for all (rev-vdW-DF2 was 50% off, and misses). The worst was four times too high, in a perfect layer that left its fragments no free site, and 3 more layers gave no value. The 10 chances that a precursor reacts at a collision were 4.2 decades off, too high in 8, which misses, and is no better than guessing one value for all (rev-vdW-DF2 was 4.0 decades off, too high in 8, and misses). About half of those references are our estimates from the dose that saturates a face, whereas the calculation is for its best site. The 12 chances that H₂ or CH₄ reacts at a collision with a metal were 1.6 decades off, too high in 12, which passes (rev-vdW-DF2 was 1.0 decades off, too high in 10, and passes). The 43 full layers' densities were 27% off, which misses. On metals the outcome was right for 42 of 43 molecules that react on heating, and 18 of 27 that leave whole, which misses. Another 5 of its slowest cases hadn't ended. No rate was checked for a precursor of Mo, Ru or Hf, on a native oxide, or for any precursor on a layer. The SiO₂ slab isn't in its lowest form. The values here count from the slab as it was prepared, unless they say otherwise.", "definitions": "Energies are electronic ones, in eV, with no zero-point term. A binding energy, a top and a reaction energy count from the surface and the molecule apart, and are negative where they lie lower. A reaction's top is its highest saddle, or what stands in for one, and its products may lie higher still. Its barrier is that top above the whole molecule's bound state, as it's given. No barrier was searched between that state and the gas or a path's start, so the desorption barrier is taken as the binding's size. A reaction's values are those of the site where its path was followed, and its product may lie lower at another. A table of the fastest reaction's rates takes each method's own fastest at each temperature. But on a layer each reaction's way in from the gas was followed too, and gives the top where it's the harder step. A layer's loss counts from the intact layer, with any co-reactant apart. It's that of one of the better-held molecules, so a weaker one may go sooner, and the last ones later. A method that has no value for it is given r²SCAN+rVV10's in the fates. Those and the uptakes are a freshly dosed layer's, before any co-reactant. A star marks what is bound to the surface, and ·H a molecule or ligand that has taken up a hydrogen.", "rates": {"about": "Rates are by transition-state theory, from each named method's energies on r²SCAN+rVV10's structures, with a value for each temperature. The spread is the range of the methods' logarithms. rev-vdW-DF2 and optB88-vdW are close kin, so their agreement shows little. Gases are ideal, with their translation, rigid rotation, symmetry number and spin. Calculated vibrations are r²SCAN+rVV10's harmonic ones, of the whole molecule and of the surface's light atoms that it engages. A small imaginary one counts as real, and any under 50 cm⁻¹ is raised to that. Vibrations from the clean face are r²SCAN+rVV10's harmonic ones for the same sort of state without the inhibitor, so they leave out any entropy that crowding takes. Estimated vibrations come from a rule of ours, which turns a gas's rigid motions into soft vibrations and is fitted to calculated ones, so their prefactors are only typical ones. On 919 calculated states, most of them outside that fit, it misses the free energy's thermal part by 12% on average (about 13-fold in a rate at 280 °C), and by far more with bulky ligands, so it's shifted to match a like calculated state where there is one. Every site is taken to cover 0.2 nm², to match the calculated one, to ignore its neighbours and to trap each molecule that strikes it while it's empty. Desorption follows from that by detailed balance. “At once” marks a constant over kT/h, about 10¹³ s⁻¹, where this theory fails and no spread is given. A reaction's rate is how fast an unreacted site is converted for good, if that were its only reaction. A product can fall back until its by-product leaves, or until a further step uses it up, which is assumed to take a second. Only the time that a site spends unreacted is counted, so a rate can exceed that step's. A layer's group that leaves as a molecule counts as lost only once it's in the gas. An H atom that splits off an arriving molecule on a metal is assumed not to return. The rate includes the wait for a molecule, so it can't exceed the collisions, and methods that all reach that limit may still differ on the barrier. Tunnelling, other conformers and a weakly bound molecule's free gliding are left out, so the spread isn't the whole error. These are single steps on an ideal face, and not rates of growth.", "celsius": [150, 250, 350], "pressures_Pa": {"precursor": 10, "inhibitor": 100, "co-reactant": 100}}, "surfaces": {"Cu(111)": {"is": "bare Cu(111)", "work_function_eV": {"r²SCAN+rVV10": 4.93}}, "SiO₂": {"is": "amorphous SiO₂ with 4.1 OH per nm²", "note": "This is one patch of 1.5 nm² of one glass, whose sites differ from each other and from other patches'. It has strained small rings, and hollows about 5 Å deep.", "slab's_band_edges_from_the_vacuum_eV": {"r²SCAN+rVV10": {"highest_filled": -8.15, "lowest_empty": -1.93}, "HSE06-D3(BJ)": {"highest_filled": -9.09, "lowest_empty": -1.75}}}}, "precursor_on_the_clean_surfaces": {"Cu(111)": {"cell": "0.88 nm², 64 atoms before the gas, 4×4 k-points and 510 eV", "whole_molecule": {"held_by": "4 bonds between its Hf and the face's Cu and 3 bonds between its Cl and the face's Cu", "shortest_distances_Å": {"its Hf to the face's Cu": 2.51, "its Cl to the face's Cu": 2.43}, "its_most_stretched_bond": "Hf–Cl, by 8%", "bader_charge_of_the_bound_molecule_e": -0.3, "binding_energy_eV": {"r²SCAN+rVV10": -1.24, "rev-vdW-DF2": -0.72, "optB88-vdW": -0.78, "spread": "0.52 eV (42%)"}, "vibrations": "calculated", "desorption": {"log10_prefactor_per_second_at_250_C": 16.5, "log10_rate_constant_per_second": {"r²SCAN+rVV10": [3.0, 5.6, 7.4], "rev-vdW-DF2": [9.2, 10.6, 11.6], "optB88-vdW": [8.5, 10.1, 11.1], "spread": [6.2, 5.0, 4.2]}}}, "fastest_reaction_by_r²SCAN+rVV10_at_250_C": {"equation": "HfCl₄ → HfCl₃* + Cl*", "doubts": ["Some of these results are doubtful; see the notes after them."], "sort": "scission of its Hf–Cl bond", "lengths_at_its_top_Å": {"Hf–Cl, parting": 2.95}, "bader_charge_of_the_gas's_atoms_at_its_end_e": -0.21, "barrier_eV": {"r²SCAN+rVV10": 0.13, "rev-vdW-DF2": 0.08, "optB88-vdW": 0.08, "spread": "0.05 eV (38%)"}, "top_eV": {"r²SCAN+rVV10": -1.11, "rev-vdW-DF2": -0.64, "optB88-vdW": -0.7, "spread": "0.47 eV (42%)"}, "reaction_energy_eV": {"r²SCAN+rVV10": -1.19, "rev-vdW-DF2": -0.71, "optB88-vdW": -0.77, "spread": "0.48 eV (40%)"}, "vibrations": "calculated", "log10_prefactor_per_second_at_250_C": 12.8, "notes_on_the_results": {"doubts": ["By r²SCAN+rVV10 at 250 °C its product mostly falls back, so its rate rests on the assumed further step, and would be higher if that is quicker, as when its parts move apart on the metal or one of them desorbs."]}}, "log10_rate_of_the_fastest_reaction_per_site_per_second": {"r²SCAN+rVV10": [0.0, -1.4, -3.1], "rev-vdW-DF2": [-4.6, -6.1, -7.0], "optB88-vdW": [-3.9, -5.5]}}, "SiO₂": {"cell": "1.45 nm², 101 atoms before the gas, 1×1 k-points and 540 eV", "whole_molecule": {"held_by": "2 bonds between its Hf and the face's O and 2 hydrogen bonds between its Cl and the face's H", "shortest_distances_Å": {"its Hf to the face's O": 2.32, "its Cl to the face's H": 2.36}, "its_most_stretched_bond": "Hf–Cl, by 6%", "bader_charge_of_the_bound_molecule_e": -0.04, "binding_energy_eV": {"r²SCAN+rVV10": -1.32, "rev-vdW-DF2": -1.03, "optB88-vdW": -1.28, "HSE06-D3(BJ)": -1.36, "ωB97M-V": -1.44, "spread": "0.41 eV (31%)"}, "vibrations": "calculated", "desorption": {"log10_prefactor_per_second_at_250_C": 17.4, "log10_rate_constant_per_second": {"r²SCAN+rVV10": [3.0, 5.7, 7.6], "rev-vdW-DF2": [6.4, 8.5, 9.9], "optB88-vdW": [3.5, 6.2, 8.0], "HSE06-D3(BJ)": [2.5, 5.4, 7.3], "ωB97M-V": [1.6, 4.6, 6.7], "spread": [4.8, 3.9, 3.2]}}}, "fastest_reaction_by_r²SCAN+rVV10_at_250_C": {"equation": "O–H* + HfCl₄ → O–HfCl₃* + HCl", "sort": "exchange of its Cl with the face's O–H", "lengths_at_its_top_Å": {"O–H, parting": 1.39, "H–Cl, forming": 1.43, "Hf–O, forming": 2.1}, "barrier_eV": {"r²SCAN+rVV10": 0.59, "rev-vdW-DF2": 0.57, "optB88-vdW": 0.59, "HSE06-D3(BJ)": 0.63, "ωB97M-V": 0.72, "spread": "0.15 eV (25%)"}, "top_eV": {"r²SCAN+rVV10": -0.73, "rev-vdW-DF2": -0.47, "optB88-vdW": -0.69, "HSE06-D3(BJ)": -0.73, "ωB97M-V": -0.72, "spread": "0.26 eV (36%)"}, "reaction_energy_with_the_by_product_in_the_gas_eV": {"r²SCAN+rVV10": -0.56, "rev-vdW-DF2": -0.43, "optB88-vdW": -0.59, "HSE06-D3(BJ)": -0.66, "ωB97M-V": -0.67, "spread": "0.24 eV (43%)"}, "desorption_barrier_of_the_by_product_eV": {"r²SCAN+rVV10": 0.5, "rev-vdW-DF2": 0.4, "optB88-vdW": 0.49, "HSE06-D3(BJ)": 0.43, "ωB97M-V": 0.49, "spread": "0.10 eV (20%)"}, "vibrations": "calculated", "log10_prefactor_per_second_at_250_C": 12.5}, "log10_rate_of_the_fastest_reaction_per_site_per_second": {"r²SCAN+rVV10": [4.2, 4.1, 4.0], "rev-vdW-DF2": [4.1, 3.7, 3.1], "optB88-vdW": [4.2, 4.1, 4.0], "HSE06-D3(BJ)": [4.2, 4.1, 4.0], "ωB97M-V": [4.1, 4.1, 4.0], "spread": [0.1, 0.4, 0.9]}}}, "inhibitor_on_the_clean_surfaces": {"Cu(111)": {"cell": "0.88 nm², 64 atoms before the gas, 4×4 k-points and 510 eV", "whole_molecule": {"held_by": "no bond or hydrogen bond, going by distances", "shortest_distances_Å": {"its N to the face's Cu": 2.36}, "its_most_stretched_bond": "Si–N, by 4%", "bader_charge_of_the_bound_molecule_e": 0.0, "binding_energy_eV": {"r²SCAN+rVV10": -0.93, "rev-vdW-DF2": -0.66, "optB88-vdW": -0.81, "spread": "0.27 eV (29%)"}, "vibrations": "calculated", "desorption": {"log10_prefactor_per_second_at_250_C": 18.0, "log10_rate_constant_per_second": {"r²SCAN+rVV10": [7.8, 9.7, 11.0], "rev-vdW-DF2": [11.0, 12.4, "at once"], "optB88-vdW": [9.2, 10.9]}}}, "fastest_reaction_by_r²SCAN+rVV10_at_250_C": {"equation": "SiMe₃(NMe₂) → C₅H₁₄NSi* + H*, by C–H scission", "doubts": ["Some of these results are doubtful; see the notes after them."], "sort": "scission of one of its C–H bonds", "lengths_at_its_top_Å": {"C–H, parting": 2.1}, "bader_charge_of_the_gas's_atoms_at_its_end_e": -0.26, "barrier_eV": {"r²SCAN+rVV10": 0.96, "rev-vdW-DF2": 0.87, "optB88-vdW": 0.94, "spread": "0.09 eV (9%)"}, "top_eV": {"r²SCAN+rVV10": 0.03, "rev-vdW-DF2": 0.21, "optB88-vdW": 0.13, "spread": "0.18 eV"}, "reaction_energy_eV": {"r²SCAN+rVV10": -0.37, "rev-vdW-DF2": -0.09, "optB88-vdW": -0.17, "spread": "0.28 eV (76%)"}, "vibrations": "calculated", "log10_prefactor_per_second_at_250_C": 13.2, "notes_on_the_results": {"doubts": ["By r²SCAN+rVV10 at 250 °C its H could return within a second, so its rate holds only if that H is carried off."]}}, "log10_rate_of_the_fastest_reaction_per_site_per_second": {"r²SCAN+rVV10": [0.8, 0.7, 0.7], "rev-vdW-DF2": [-1.3, -1.0, -0.8], "optB88-vdW": [-0.3, -0.2, -0.1], "spread": [2.1, 1.7, 1.5]}, "other_reactions": [{"equation": "SiMe₃(NMe₂) → SiMe₃* + NMe₂*", "r²SCAN+rVV10": {"top_eV": 0.87, "reaction_energy_eV": -0.45}}]}, "SiO₂": {"cell": "1.45 nm², 101 atoms before the gas, 1×1 k-points and 540 eV", "whole_molecule": {"held_by": "1 hydrogen bond between its N and the face's H", "shortest_distances_Å": {"its N to the face's H": 1.61}, "its_most_stretched_bond": "Si–N, by 3%", "bader_charge_of_the_bound_molecule_e": 0.12, "binding_energy_eV": {"r²SCAN+rVV10": -1.08, "rev-vdW-DF2": -1.06, "optB88-vdW": -1.3, "HSE06-D3(BJ)": -1.18, "ωB97M-V": -1.06, "spread": "0.24 eV (22%)"}, "vibrations": "calculated", "desorption": {"log10_prefactor_per_second_at_250_C": 18.4, "log10_rate_constant_per_second": {"r²SCAN+rVV10": [8.8, 10.3], "rev-vdW-DF2": [9.0, 10.5], "optB88-vdW": [4.0, 6.7, 8.6], "HSE06-D3(BJ)": [5.4, 9.6], "ωB97M-V": [6.9, 9.1, 10.6]}}}, "fastest_reaction_by_r²SCAN+rVV10_at_250_C": {"equation": "O–H* + SiMe₃(NMe₂) → O–SiMe₃* + HNMe₂", "doubts": ["Some of these results are doubtful; see the notes after them."], "sort": "exchange of its NMe₂ with the face's O–H", "lengths_at_its_top_Å": {"O–H, parting": 2.16, "H–N, forming": 1.02, "Si–O, forming": 1.93}, "barrier_eV": {"r²SCAN+rVV10": 0.45, "rev-vdW-DF2": 0.48, "optB88-vdW": 0.43, "HSE06-D3(BJ)": 0.54, "ωB97M-V": 0.38, "spread": "0.16 eV (36%)"}, "top_eV": {"r²SCAN+rVV10": -0.64, "rev-vdW-DF2": -0.59, "optB88-vdW": -0.87, "HSE06-D3(BJ)": -0.64, "ωB97M-V": -0.68, "spread": "0.28 eV (44%)"}, "reaction_energy_with_the_by_product_in_the_gas_eV": {"r²SCAN+rVV10": -0.99, "rev-vdW-DF2": -0.92, "optB88-vdW": -1.02, "HSE06-D3(BJ)": -1.01, "ωB97M-V": -1.0, "spread": "0.10 eV (10%)"}, "desorption_barrier_of_the_by_product_eV": {"r²SCAN+rVV10": 0.51, "rev-vdW-DF2": 0.47, "optB88-vdW": 0.66, "HSE06-D3(BJ)": 0.54, "ωB97M-V": 0.54, "spread": "0.19 eV (37%)"}, "vibrations": "calculated", "log10_prefactor_per_second_at_250_C": 12.1, "notes_on_the_results": {"doubts": ["An approximate top stands in for its transition state, so its rate is rough.", "Its top is a saddle that a separate search of ours found, and wasn't converged again here."]}}, "log10_rate_of_the_fastest_reaction_per_site_per_second": {"r²SCAN+rVV10": [4.4, 3.3, 2.6], "rev-vdW-DF2": [3.8, 2.8, 2.2], "optB88-vdW": [5.2, 5.1, 4.4], "HSE06-D3(BJ)": [4.1, 3.3, 2.6], "ωB97M-V": [4.8, 3.7, 2.9], "spread": [1.4, 2.3, 2.2]}}}, "inhibitor_layers": {"Cu(111)": {"form": "a layer of SiC₅H₁₄N from SiMe₃(NMe₂), held by C–Cu bonds (SiMe₃(NMe₂) → SiC₅H₁₄N* + ½ H₂)", "height_Å": 6.2, "bonds_to_the_face": {"C–Cu": {"for_each_molecule": 1.5, "mean_Å": 2.17}, "N–Cu": {"for_each_molecule": 0.2, "mean_Å": 2.19}}, "share_of_the_face_hidden_from_above": 0.98, "widest_opening_from_above_Å": 0.5, "widest_opening_with_one_missing_Å": 5.2, "energy_of_adding_the_first_eV": {"r²SCAN+rVV10": -0.1, "rev-vdW-DF2": 0.21, "optB88-vdW": 0.15, "spread": "0.31 eV (310%)"}, "notes_on_the_results": {"doubts": ["By r²SCAN+rVV10 this form wouldn't be taken up in 100 s at 100 Pa and then stay for a second, between 100 and 300 °C, so the layer may not form.", "At 200 °C, with the inhibitor at 100 Pa and what it gives off at 0.1 Pa, this layer's free energy is about 2.2 eV a cell above that of the clean face, by r²SCAN+rVV10 and a lone molecule's thermal terms. So it would fill only with more of the inhibitor, or less of that gas."]}}, "SiO₂": {"form": "a layer of SiC₃H₉ from SiMe₃(NMe₂), held by Si–O bonds, in place of some of the face's H (SiMe₃(NMe₂) + H* → SiC₃H₉* + C₂H₇N)", "molecules_in_the_cell": 4, "molecules_per_nm2": 2.8, "height_Å": 3.1, "bonds_to_the_face": {"Si–O": {"for_each_molecule": 1.0, "mean_Å": 1.67}}, "share_of_the_face_hidden_from_above": 0.79, "widest_opening_from_above_Å": 3.2, "widest_opening_with_one_missing_Å": 5.1, "face's_protons_left_in_the_cell": {"O–H": 2}, "energy_of_adding_the_first_eV": {"r²SCAN+rVV10": -1.06, "rev-vdW-DF2": -0.97, "optB88-vdW": -1.11, "HSE06-D3(BJ)": -1.12, "ωB97M-V": -1.06, "spread": "0.15 eV (14%)"}, "loss_by_heat": {"equation": "C₃H₉OSi* + H* → C₃H₁₀OSi", "doubts": ["Some of these results are doubtful; see the notes after them."], "top_eV": {"r²SCAN+rVV10": 1.49, "rev-vdW-DF2": 1.39, "optB88-vdW": 1.46, "HSE06-D3(BJ)": 1.59, "ωB97M-V": 1.52, "spread": "0.20 eV (13%)"}, "reaction_energy_with_the_by_product_in_the_gas_eV": {"r²SCAN+rVV10": 2.16, "rev-vdW-DF2": 1.95, "optB88-vdW": 2.21, "HSE06-D3(BJ)": 2.31, "ωB97M-V": 2.17, "spread": "0.36 eV (17%)"}, "vibrations": "calculated and estimated", "log10_rate_per_molecule_per_second": {"r²SCAN+rVV10": [-5.6, -1.4, 1.1], "rev-vdW-DF2": [-3.7, -0.4, 1.9], "optB88-vdW": [-6.0, -1.5, 1.2], "HSE06-D3(BJ)": [-7.2, -2.5, 0.2], "ωB97M-V": [-5.7, -1.7, 0.8], "spread": [3.5, 2.1, 1.7]}, "notes_on_the_results": {"doubts": ["Its top has no imaginary vibration among the atoms that were moved, so it's very flat, or needs more of the face to move.", "A path with a saddle 0.28 eV lower was passed over, for its poorer product or its other stages.", "The step C₃H₉OSi* + H* → C₃H₁₀OSi uses up a cell's 2 remaining acidic H, so by itself it can take at most 2 of its 4 molecules, and only thins the layer.", "The layer is crowded, in that its weakest molecule gains 0.4 eV less than a lone one in r²SCAN+rVV10. Any one molecule's loss can relieve that, so a fast loss may only thin the layer."]}}, "loss_by_H₂O": {"equation": "C₃H₉Si* + H₂O → C₃H₁₀OSi + H*", "doubts": ["Some of these results are doubtful; see the notes after them."], "top_eV": {"rev-vdW-DF2": 1.15, "ωB97M-V": 1.22}, "reaction_energy_with_the_by_product_in_the_gas_eV": {"rev-vdW-DF2": 0.29, "optB88-vdW": 0.51, "HSE06-D3(BJ)": 0.46, "ωB97M-V": 0.45}, "vibrations": "calculated", "log10_rate_per_molecule_per_second": {"rev-vdW-DF2": [-12.5, -9.8], "HSE06-D3(BJ)": [-14.0, -11.0, -9.0], "ωB97M-V": [-13.4, -10.5, -8.6]}, "notes_on_the_results": {"doubts": ["The layer is crowded, in that its weakest molecule gains 0.4 eV less than a lone one in r²SCAN+rVV10. Any one molecule's loss can relieve that, so a fast loss may only thin the layer."]}}}}, "precursor_on_a_full_layer": {"Cu(111)": "It wasn't calculated, since this layer isn't shown to stay at any of these temperatures, by any of the methods.", "SiO₂": {"note": "These take the layer as given, though r²SCAN+rVV10 doesn't show it to stay at 350 °C.", "cell": "1.45 nm², with 149 atoms in the slab and its layer, 1×1 k-points and a cutoff of 540 eV", "whole_molecule": {"held_by": "no bond or hydrogen bond, going by distances", "shortest_distances_Å": {"its Hf to an inhibitor's C": 2.93}, "height_of_its_Hf_above_the_undisturbed_layer's_highest_heavy_atom_Å": 0.3, "bader_charge_of_the_bound_molecule_e": -0.02, "binding_energy_eV": {"r²SCAN+rVV10": -0.53, "rev-vdW-DF2": -0.39, "optB88-vdW": -0.66, "HSE06-D3(BJ)": -0.67, "ωB97M-V": -0.62, "spread": "0.28 eV (53%)"}, "vibrations": "estimated", "desorption": {"log10_prefactor_per_second_at_250_C": 16.5, "log10_rate_constant_per_second": {"r²SCAN+rVV10": [11.5, 12.5, 13.1], "rev-vdW-DF2": ["at once", "at once", "at once"], "optB88-vdW": [10.0, 11.3, 12.1], "HSE06-D3(BJ)": [9.8, 11.1], "ωB97M-V": [10.4, 11.6, 12.4]}}}, "fastest_reaction_by_r²SCAN+rVV10_at_250_C": {"equation": "O–H* + HfCl₄ → O–HfCl₃* + HCl", "doubts": ["Some of these results are doubtful; see the notes after them."], "sort": "exchange of its Cl with the face's O–H", "lengths_at_its_top_Å": {"O–H, parting": 1.55, "H–Cl, forming": 1.36, "Hf–O, forming": 2.05}, "vibrations": "calculated and from the clean face and estimated", "log10_prefactor_per_second_at_250_C": 11.6, "notes_on_the_results": {"doubts": ["Its product is a lower form that another search met, perhaps at another place, and no path to that form was searched."]}}, "other_reactions": [{"equation": "O–[C₃H₉Si]* + HfCl₄ → O–HfCl₃* + [C₃H₉Si]Cl, where the inhibitor's group is in square brackets", "doubts": ["Some of these results are doubtful; see the notes after them."], "notes_on_the_results": {"doubts": ["Its saddle wasn't followed down to the reactants and the products.", "Its product is a lower form that another search met, perhaps at another place, and no path to that form was searched."]}}]}}, "precursor_on_a_layer_with_one_molecule_missing": {"Cu(111)": "It wasn't calculated, since this layer isn't shown to stay at any of these temperatures, by any of the methods.", "SiO₂": {"note": "These take the layer as given, though r²SCAN+rVV10 doesn't show it to stay at 350 °C.", "cell": "1.45 nm², with 137 atoms in the slab and its layer, 1×1 k-points and a cutoff of 540 eV", "whole_molecule": {"held_by": "bonding of its Hf to the face's O", "shortest_distances_Å": {"its Hf to the face's O": 2.35}, "height_of_its_Hf_above_the_undisturbed_layer's_highest_heavy_atom_Å": -0.4, "bader_charge_of_the_bound_molecule_e": -0.06, "binding_energy_eV": {"r²SCAN+rVV10": -0.91, "rev-vdW-DF2": -0.67, "optB88-vdW": -0.95, "HSE06-D3(BJ)": -0.96, "ωB97M-V": -1.04, "spread": "0.37 eV (41%)"}, "vibrations": "estimated", "desorption": {"log10_prefactor_per_second_at_250_C": 17.4, "log10_rate_constant_per_second": {"r²SCAN+rVV10": [6.4, 8.5, 9.9], "rev-vdW-DF2": [9.2, 10.8, 11.9], "optB88-vdW": [5.9, 8.1, 9.6], "HSE06-D3(BJ)": [5.8, 8.0], "ωB97M-V": [4.8, 7.2, 8.8]}}}, "fastest_reaction_by_r²SCAN+rVV10_at_250_C": {"equation": "O–H* + HfCl₄ → O–HfCl₃* + HCl", "sort": "exchange of its Cl with the face's O–H", "lengths_at_its_top_Å": {"O–H, parting": 1.37, "H–Cl, forming": 1.45, "Hf–O, forming": 2.12}, "barrier_eV": {"r²SCAN+rVV10": 0.69, "rev-vdW-DF2": 0.6, "optB88-vdW": 0.62, "HSE06-D3(BJ)": 0.71, "ωB97M-V": 0.82, "spread": "0.22 eV (32%)"}, "top_eV": {"r²SCAN+rVV10": -0.22, "rev-vdW-DF2": -0.07, "optB88-vdW": -0.33, "HSE06-D3(BJ)": -0.25, "ωB97M-V": -0.23, "spread": "0.26 eV (118%)"}, "desorption_barrier_of_the_by_product_eV": {"r²SCAN+rVV10": 0.49, "rev-vdW-DF2": 0.39, "optB88-vdW": 0.46, "HSE06-D3(BJ)": 0.42, "ωB97M-V": 0.45, "spread": "0.10 eV (20%)"}, "vibrations": "calculated and from the clean face and estimated", "log10_prefactor_per_second_at_250_C": 13.1}, "log10_rate_of_the_fastest_reaction_per_site_per_second": {"r²SCAN+rVV10": [2.7, 2.1, 1.7], "rev-vdW-DF2": [1.0, 0.7, 0.6], "optB88-vdW": [3.8, 3.1, 2.6], "HSE06-D3(BJ)": [3.1, 2.5, 2.0], "ωB97M-V": [2.8, 2.2, 1.8], "spread": [2.8, 2.4, 2.0]}, "other_reactions": [{"equation": "O–[C₃H₉Si]* + HfCl₄ → O–HfCl₃* + [C₃H₉Si]Cl, where the inhibitor's group is in square brackets", "r²SCAN+rVV10": {"top_eV": 0.65}}]}}, "comparison": {"about": "These are calculated steps on ideal slabs, and no forecast of whether or where a film grows, even where the methods agree. A rule that we built on such steps called 22 of 50 published cases of selective deposition rightly (44%), where always saying “no selectivity” gets 25. What follows comes from the same states as the rates above. The precursor's uptake is how often an empty site gains it for at least a second. Where the bound molecule stays that long, every collision is assumed to count, less any that a calculated saddle before that state turns back. Otherwise it's the collisions times the chance of its likeliest reaction that leaves its central atom there. It has a range where a product can fall back or carry that atom off, or where the whole molecule, if it ignored its neighbours, would fill most sites but leaves within a second, as the further step that uses that state up takes a second or no time. Where r²SCAN+rVV10 has a by-product leave within that second, its calculated exit is the further step, and gives no range. By our own criterion the inhibitor stays where a lone molecule takes the layer's form within 100 s at 100 Pa, and then can't return to the gas within a second. A form that loses an H to a metal, or an acidic one to a bare metallic nitride's N or a metal's adsorbed O (whose hop to the metal is assumed), stays instead unless it's over 0.2 eV uphill in free energy, with that H adsorbed or gone as H₂ at 0.1 Pa, and always where we lack the H's energy. The layer is then taken to be complete, unless heat removes one of its molecules, or takes one over the top of a scission on a metal (other than a β hydrogen's), within a second, which may only thin it, and the precursor then has no rate. Nor has it where a form that wouldn't last crosses such a top, or loses one of two fragments other than H, sooner than it returns to the gas. Otherwise, where no form stays the surface is taken to be clean, though a few molecules may still break there, and where only another form does, whose layer wasn't calculated, the precursor has no rate. A layer is full by our own cut-off on what a further molecule gains, and a missing molecule's site is as it was before the inhibitor came. Further bonds, cross-links and reactions of a molecule's leftover ligands are left out, and only a few sorts of loss were searched. A form that has given off a by-product is assumed not to return, though on a hydroxylated oxide it might, by taking a neighbouring OH's proton.", "the_inhibitor's_fate": {"Cu(111)": {"r²SCAN+rVV10": ["doesn't stay", "doesn't stay", "doesn't stay"], "rev-vdW-DF2": ["doesn't stay", "doesn't stay", "doesn't stay"], "optB88-vdW": ["doesn't stay", "doesn't stay", "doesn't stay"]}, "SiO₂": {"r²SCAN+rVV10": ["stays", "stays", "is thinned by heat"], "rev-vdW-DF2": ["stays", "stays", "is thinned by heat"], "optB88-vdW": ["stays", "stays", "is thinned by heat"], "HSE06-D3(BJ)": ["stays", "stays", "is thinned by heat"], "ωB97M-V": ["stays", "stays", "is thinned by heat"]}}, "log10_of_the_precursor's_uptake_on_Cu(111)_over_that_on_SiO₂": {"without the inhibitor": {"r²SCAN+rVV10": ["-3.0 to 0.0", "-5.5 to 0.0", "-7.1 to 0.0"], "rev-vdW-DF2": ["-8.7 to 0.1", "-9.8 to 0.4", "-10.1 to 0.9"], "optB88-vdW": ["-8.1 to 0.0", "-9.6 to 0.0", "-10.5 to 0.0"], "spread": [5.7, 4.3, 3.4]}}, "at_250_C": {"the inhibitor": "By r²SCAN+rVV10, on Cu(111) the inhibitor doesn't stay, and on SiO₂ it stays. On SiO₂ the inhibitor's own barrier is rough, as its top is no saddle. On SiO₂ heat removes a better-held molecule of the layer in very roughly 10^1 s (C₃H₉OSi* + H* → C₃H₁₀OSi, +2.2 eV), but that uses up the acidic H, and so only thins it. What that leaves can differ from the calculated gap. On SiO₂ one more molecule would still lower the free energy, by about 0.5 eV. On SiO₂ our full layer is denser than most measured trimethylsilyl layers on silica, so a real one may block far less.", "without the inhibitor": "By r²SCAN+rVV10, on Cu(111) the precursor is taken up by reacting (HfCl₄ → HfCl₃* + Cl*), at about 10^-1 s⁻¹, or at about 10^4 s⁻¹ if that product, which can fall back, is used up at once. On SiO₂ the precursor is taken up by reacting (O–H* + HfCl₄ → O–HfCl₃* + HCl), at about 10^4 s⁻¹. Its calculated uptake is left undecided between the two by all 3 methods."}}, "run_times": {"about": "Measured hours of all the calculations that this pair draws on, most of which other records share. A card is a GPU.", "programs": ["dft", "dft", "PET-MAD-S 1.6.0", "simple-dftd3 1.7"], "r²SCAN+rVV10": {"core_hours": 620.91}, "rev-vdW-DF2": {"core_hours": 54.26}, "optB88-vdW": {"core_hours": 52.97}, "HSE06-D3(BJ)": {"core_hours": 7.78, "card_hours": 0.2}, "ωB97M-V": {"core_hours": 23.59, "card_hours": 0.39}, "searches, and other runs": {"core_hours": 306.67, "card_hours": 0.17}}}